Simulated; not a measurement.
{"formula": "Hg4BeSe5", "space_group": "I-4", "property": "phonon spectrum", "method": {"name": "harmonic phonons by finite displacements in r²SCAN+rVV10", "program": "The DFT code for the forces and phonopy 4.13 for the interpolation, with our own scripts for the force constants and sums", "known_error": "In our tests of r²SCAN on insulators without moments, the highest optical frequency at Γ, without any longitudinal shift, was typically 1.3% from the measured one (91 crystals) and the entropy at 298 K 1.2% (62), with nine in ten within about 6 and 4%, but one soft polar mode was 30% too low."}, "notes": ["The force constants are from frozen waves at 4 distinct wavevectors, on a superlattice that is at least 11 Å across. The softest waves were calculated again with more k-points.", "The band gap in r²SCAN+rVV10 is too small for Born charges, so the LO–TO splitting is left out near Γ, and the top of each band of modes may be too low. So may the highest frequency, and any gap between the bands may be too wide or not be real.", "The sums over the modes are given whether or not the crystal survives to each temperature, and leave out anharmonicity and thermal expansion.", "An instability between the calculated wavevectors could be missed, as could a weak one to a uniform strain.", "The Debye temperature is that of a Debye spectrum with the same mean frequency, and can lie far from the usual one, which rests on the sound waves.", "A negative frequency is an imaginary one.", "Wavevectors q are in the reciprocal axes of the conventional cell. After ≡ comes the shortest equivalent one.", "The values leave out spin–orbit coupling.", "The remaining notes are on the crystal's structure and ground state.", "With spin–orbit coupling a gap in r²SCAN+rVV10 is usually too narrow, so it needn't be nearer the real one than the gap without."], "caution": "Some of these results are doubtful; see the notes after them.", "structure": {"cell": {"a": 9.336, "c": 5.957}, "sites": [["Hg", "8g", 0.1011, 0.2874, 0.4983], ["Be", "2a", 0, 0, 0], ["Se", "2c", 0, 0.5, 0.25], ["Se", "8g", 0.0843, 0.8201, 0.789]], "relaxed_in": "r²SCAN+rVV10", "starting_structure": "a calculated one, made by putting other elements into a structure from the Materials Project or the Crystallography Open Database and relaxing it with the learned potential PET-OMat"}, "values": {"has_imaginary_modes": false, "highest_frequency_cm-1": 461, "optical_frequencies_at_gamma_cm-1": [22, 25, 26, 26, 27, 48, 48, 51, 89, 111, 111, 122, 158, 160, 160, 160, 165, 165, 171, 177, 186, 187, 187, 191, 436, 450, 450], "frequencies_at_zone_boundary_cm-1": {"q = (1/2, 1/2, 0)": [15, 16, 18, 23, 25, 26, 28, 45, 49, 53, 66, 84, 119, 133, 138, 143, 151, 161, 162, 169, 171, 174, 176, 177, 182, 187, 194, 442, 453, 460], "q = (0, 0, 1) ≡ (1, 0, 0)": [16, 16, 16, 23, 23, 23, 27, 48, 48, 56, 80, 86, 128, 128, 148, 150, 159, 159, 163, 163, 168, 168, 171, 176, 180, 180, 195, 447, 457, 457], "q = (1/2, 0, 1/2)": [18, 19, 22, 23, 26, 28, 30, 44, 49, 53, 78, 85, 129, 133, 137, 144, 149, 152, 159, 163, 166, 171, 176, 182, 185, 186, 198, 442, 456, 461]}, "dispersion_cm-1": {"(ζ, 0, 0)": {"ζ = 0": [0, 0, 0, 22, 25, 26, 26, 27, 48, 48, 51, 89, 111, 111, 122, 158, 160, 160, 160, 165, 165, 171, 177, 186, 187, 187, 191, 436, 450, 450], "ζ = 1/2": [16, 19, 21, 22, 23, 24, 27, 44, 48, 54, 61, 88, 119, 129, 135, 152, 157, 159, 163, 166, 168, 172, 175, 180, 184, 185, 194, 441, 454, 459], "ζ = 1": [16, 16, 16, 23, 23, 23, 27, 48, 48, 56, 80, 86, 128, 128, 148, 150, 159, 159, 163, 163, 168, 168, 171, 176, 180, 180, 195, 447, 457, 457]}, "(ζ, ζ, 0)": {"ζ = 0": [0, 0, 0, 22, 25, 26, 26, 27, 48, 48, 51, 89, 111, 111, 122, 158, 160, 160, 160, 165, 165, 171, 177, 186, 187, 187, 191, 436, 450, 450], "ζ = 1/4*": [-9, 8, 20, 21, 23, 27, 29, 37, 50, 52, 55, 88, 115, 121, 129, 151, 156, 161, 162, 165, 169, 172, 177, 182, 185, 187, 194, 439, 452, 455], "ζ = 1/2": [15, 16, 18, 23, 25, 26, 28, 45, 49, 53, 66, 84, 119, 133, 138, 143, 151, 161, 162, 169, 171, 174, 176, 177, 182, 187, 194, 442, 453, 460]}, "(0, 0, ζ)": {"ζ = 0": [0, 0, 0, 22, 25, 26, 26, 27, 48, 48, 51, 89, 111, 111, 122, 158, 160, 160, 160, 165, 165, 171, 177, 186, 187, 187, 191, 436, 450, 450], "ζ = 1/2*": [17, 17, 19, 26, 27, 27, 29, 42, 53, 53, 76, 84, 131, 131, 135, 147, 147, 153, 158, 165, 165, 167, 174, 183, 185, 185, 200, 445, 456, 456], "ζ = 1": [16, 16, 16, 23, 23, 23, 27, 48, 48, 56, 80, 86, 128, 128, 148, 150, 159, 159, 163, 163, 168, 168, 171, 176, 180, 180, 195, 447, 457, 457]}}, "density_of_states": {"bin_width_cm-1": 25, "percent_of_modes": [14, 15, 6, 5, 2, 11, 21, 16, 0, 0, 0, 0, 0, 0, 0, 0, 0, 3, 7]}, "mean_frequency_cm-1": 141, "mean_frequency_by_element_cm-1": {"Hg": 58, "Be": 432, "Se": 150}, "debye_temperature_of_the_mean_frequency_K": 271, "widest_gap_cm-1": 236, "branch_groups": [{"branches": 12, "range_cm-1": [0, 89], "kinetic_energy_percent": {"Hg": 83, "Se": 16}}, {"branches": 15, "range_cm-1": [111, 200], "kinetic_energy_percent": {"Se": 86, "Hg": 13}}, {"branches": 3, "range_cm-1": [436, 461], "kinetic_energy_percent": {"Be": 94}}], "zero_point_energy_meV_per_atom": 26.3, "vibrational_free_energy_meV_per_atom": {"50 K": 23, "100 K": 14, "200 K": -17, "298 K": -59, "600 K": -230, "1000 K": -517}, "vibrational_entropy_J_per_K_mol_atoms": {"50 K": 12.1, "100 K": 22.4, "200 K": 36.4, "298 K": 45.5, "600 K": 62.4, "1000 K": 75.0}, "isochoric_heat_capacity_J_per_K_mol_atoms": {"50 K": 11.6, "100 K": 17.9, "200 K": 22.1, "298 K": 23.5, "600 K": 24.5, "1000 K": 24.8}, "isochoric_specific_heat_at_298_K_J_per_g_K": 0.195, "mean_on_site_force_constant_N_per_m": {"Hg": 68, "Be": 103, "Se": 120}, "rms_displacement_along_one_axis_at_298_K_Å": null, "rms_displacement_along_one_axis_at_0_K_Å": null, "rms_displacement_by_axis_at_298_K_Å": null}, "ground_state": {"method": "r²SCAN+rVV10", "program": "dft", "energy_above_hull_meV_per_atom": 35, "magnetic_order": "none"}, "notes_on_the_results": {"notes": ["With so small a gap the electrons are smeared by 0.15 eV, as a metal's are, which can put some of them across it.", "No mode is imaginary at the wavevectors that were calculated. Between them the interpolation dips to 12i cm⁻¹ in a few modes, which is probably its own error. Calculated directly at q = (1/2, 0, 0), where it gave 11i, the lowest mode is 16 cm⁻¹. The interpolation dips at q = (1/8, 1/8, 0) too, where there is no direct result.", "The zone's boundary is listed only where a wave doubles the cell. The softest mode there has 83% of its kinetic energy on Hg and 17% on Se. Hg moves furthest.", "The displacements are unsettled and may be far off, and the sums at 50 to 200 K are less sure than the rest, since they rest on the longest waves, which the interpolation makes too soft.", "The dispersion's lines are in the reciprocal axes of the conventional cell, and run from Γ up to the wave that doubles the primitive cell. A point with * is interpolated, which is least sure for the lowest branches, and can make a real mode imaginary. Here the interpolation may well make the lowest modes too soft. Without the LO–TO splitting, its longitudinal modes may be too low at ζ = 0, and any interpolated point is less sure.", "The remaining notes are on the crystal's structure and ground state.", "In r²SCAN+rVV10, a gap as narrow as this crystal's is often half the real one, or less."]}, "run_times": {"this_property": ["r²SCAN+rVV10 single point, 111 runs: from 16 s (10 atoms, 384 k-points) to 3.4 min (20 atoms, 432 k-points) on 16 vCPUs, summing to 2.3 h.", "phonopy, phonon spectrum and thermal properties from given force constants (10 atoms): 1 s on 4 vCPUs (AMD EPYC).", "phonopy, phonon density of states from given force constants (10 atoms): 2 s on 4 vCPUs (AMD EPYC).", "phonopy, phonon dispersion from given force constants (10 atoms): 1 s on 4 vCPUs (AMD EPYC).", "Together these used 37 vCPU-hours."]}}